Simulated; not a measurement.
{"series": "Guests on Al's site in AlAs (F-43m)", "what_changes": "the guest", "about": "These values are gathered from the members' own records, and the series may have further members that aren't given here. A pair of members is compared in the methods that have both. The methods disagree on it if two put it in opposite orders, each by more than any stated margin, and it's otherwise too close to tell if one is within that margin. Signs are counted likewise. A percentage is null where the mean size is within the margin. Agreement between methods doesn't show that they're right.", "quantities": [{"quantity": "the donor level, at which it stops being positive, in eV below the conduction-band bottom", "methods_and_checks": ["Each member is one guest atom in a supercell at one k-point, corrected for the cell's size, and usually by a larger cell in r²SCAN, which in narrow gaps has four. With VASP its structures were searched for in PBEsol and relaxed in r²SCAN, with rVV10 where that is named. The hybrids HSE06 and DD-RSH-CAM, in our DFT code, start mainly from those and from each other's, and r²SCAN's levels are set against HSE06's band edges, so the three aren't independent. Spin–orbit coupling is left out. Where an element has several sites, members may be on different ones. A value that isn't settled is left out, and the members' own records have further doubts. On 104 measured levels r²SCAN was 14% of the gap off on average, which passed our mark. It missed on 3d metals on a site and in Ge. On 105 measured levels HSE06 was 13% of the gap off on average, which passed our mark. It missed on 3d metals on a site, on interstitials and in Ge. On 98 measured levels DD-RSH-CAM was 16% of the gap off on average, which passed our mark. It missed on 3d metals on a site, on interstitials, in Ge, on single acceptors, on interstitial hydrogen and on 3d metals. The tests of the method as it's run here weren't blind: the calculation, and our rules for which values count, were refined after results on those cases had been seen, though nothing was fitted to them. In earlier blind tests against measurement, all three passed our mark on hydrogen and missed it on single donors, and r²SCAN passed it on 3d metals and missed it on single acceptors. A level in the gap is never negative, so the tally of signs says nothing here."], "members": [{"member": "Li", "note": "None is counted, though there may be one, in each method. In HSE06 and DD-RSH-CAM a state came from a start with a further trapped hole, which r²SCAN wasn't given."}, {"member": "Be", "note": "None was found in each method."}, {"member": "B", "note": "None was found in each method."}, {"member": "C", "r²SCAN": 0.84, "HSE06": 0.74, "DD-RSH-CAM": 0.86}, {"member": "Na", "note": "It isn't settled in r²SCAN.", "HSE06": 1.73, "DD-RSH-CAM": 1.76}, {"member": "Mg", "note": "None is counted, though there may be one, in r²SCAN and HSE06. It isn't settled in DD-RSH-CAM."}, {"member": "Si", "note": "A hydrogen-like model gives it in HSE06 and DD-RSH-CAM. It isn't settled in r²SCAN.", "HSE06": 0.04, "DD-RSH-CAM": 0.04}, {"member": "P", "r²SCAN": 0.86, "HSE06": 0.85, "DD-RSH-CAM": 0.92}, {"member": "K", "note": "A spread carrier makes it less sure in DD-RSH-CAM. It isn't settled in HSE06.", "r²SCAN": 1.82, "DD-RSH-CAM": 1.71}, {"member": "Ca", "note": "It isn't settled in r²SCAN.", "HSE06": 1.89, "DD-RSH-CAM": 1.91}, {"member": "Sc", "note": "None was found in each method."}, {"member": "Ti", "r²SCAN": 1.08, "HSE06": 1.44, "DD-RSH-CAM": 1.75}, {"member": "V", "note": "None was found in HSE06 and DD-RSH-CAM.", "r²SCAN": 1.95}, {"member": "Cr", "r²SCAN": 1.53, "HSE06": 1.8, "DD-RSH-CAM": 2.01}, {"member": "Mn", "note": "None is counted, though there may be one, in r²SCAN. It isn't settled in DD-RSH-CAM.", "HSE06": 2.05}, {"member": "Fe", "note": "None was found in DD-RSH-CAM. None is counted, though there may be one, in r²SCAN and HSE06."}, {"member": "Co", "note": "None was found in r²SCAN and HSE06. It isn't settled in DD-RSH-CAM."}, {"member": "Ni", "note": "None was found in r²SCAN and HSE06. It isn't settled in DD-RSH-CAM."}, {"member": "Cu", "note": "None is counted, though there may be one, in each method."}, {"member": "Zn", "note": "None is counted, though there may be one, in r²SCAN and HSE06. It isn't settled in DD-RSH-CAM."}, {"member": "Ga", "note": "None was found in each method."}, {"member": "Ge", "note": "It isn't settled in r²SCAN.", "HSE06": 0.24, "DD-RSH-CAM": 0.27}, {"member": "Sr", "note": "It isn't settled in r²SCAN.", "HSE06": 1.67, "DD-RSH-CAM": 1.7}, {"member": "Zr", "note": "It rests on a trapped carrier's orbital in r²SCAN.", "r²SCAN": 0.64, "HSE06": 0.57, "DD-RSH-CAM": 0.64}, {"member": "Nb", "r²SCAN": 1.3, "HSE06": 1.4, "DD-RSH-CAM": 1.54}, {"member": "Mo", "r²SCAN": 0.79, "HSE06": 0.95, "DD-RSH-CAM": 1.08}, {"member": "Ru", "r²SCAN": 1.07, "HSE06": 1.21, "DD-RSH-CAM": 1.36}, {"member": "Rh", "note": "It rests on a trapped carrier's orbital in r²SCAN. It has no larger supercell.", "r²SCAN": 1.34, "HSE06": 1.55, "DD-RSH-CAM": 1.64}, {"member": "Pd", "r²SCAN": 1.47, "HSE06": 1.59, "DD-RSH-CAM": 1.67}, {"member": "Ag", "note": "None was found in r²SCAN. None is counted, though there may be one, in HSE06. It isn't settled in DD-RSH-CAM. In HSE06 a state came from a start with a further trapped hole, which r²SCAN wasn't given."}, {"member": "Cd", "note": "None is counted, though there may be one, in r²SCAN and HSE06. It isn't settled in DD-RSH-CAM."}, {"member": "In", "note": "None was found in each method."}, {"member": "Sn", "note": "A hydrogen-like model gives it in HSE06 and DD-RSH-CAM. It isn't settled in r²SCAN.", "HSE06": 0.04, "DD-RSH-CAM": 0.04}, {"member": "Sb", "r²SCAN": 0.68, "HSE06": 0.7, "DD-RSH-CAM": 0.76}, {"member": "Ba", "r²SCAN": 1.41, "DD-RSH-CAM": 1.42}, {"member": "La", "note": "It rests on a trapped carrier's orbital in r²SCAN.", "r²SCAN": 1.71, "HSE06": 1.7, "DD-RSH-CAM": 1.74}, {"member": "Gd", "note": "It is (+2/0) in DD-RSH-CAM. It isn't settled in r²SCAN and HSE06. Its 4f electrons are held in the core.", "DD-RSH-CAM": 2.04}, {"member": "Er", "note": "None was found in HSE06. None is counted, though there may be one, in r²SCAN. It isn't settled in DD-RSH-CAM. Its 4f electrons are held in the core. It has no larger supercell."}, {"member": "Hf", "note": "It rests on a trapped carrier's orbital in r²SCAN.", "r²SCAN": 0.43, "HSE06": 0.3, "DD-RSH-CAM": 0.38}, {"member": "Ta", "r²SCAN": 1.02, "HSE06": 1.07, "DD-RSH-CAM": 1.2}, {"member": "W", "r²SCAN": 0.61, "HSE06": 0.75, "DD-RSH-CAM": 0.85}, {"member": "Re", "r²SCAN": 1.25, "HSE06": 1.35, "DD-RSH-CAM": 1.44}, {"member": "Ir", "r²SCAN": 1.15, "HSE06": 1.3}, {"member": "Au", "note": "None is counted, though there may be one, in r²SCAN.", "HSE06": 1.87, "DD-RSH-CAM": 1.94}, {"member": "Pb", "note": "It isn't settled in r²SCAN.", "HSE06": 0.49, "DD-RSH-CAM": 0.51}, {"member": "Bi", "r²SCAN": 1.02, "HSE06": 1.02, "DD-RSH-CAM": 1.05}]}, {"quantity": "the acceptor level, at which it turns negative, in eV above the valence-band top", "methods_and_checks": ["Each member is one guest atom in a supercell at one k-point, corrected for the cell's size, and usually by a larger cell in r²SCAN, which in narrow gaps has four. With VASP its structures were searched for in PBEsol and relaxed in r²SCAN, with rVV10 where that is named. The hybrids HSE06 and DD-RSH-CAM, in our DFT code, start mainly from those and from each other's, and r²SCAN's levels are set against HSE06's band edges, so the three aren't independent. Spin–orbit coupling is left out. Where an element has several sites, members may be on different ones. A value that isn't settled is left out, and the members' own records have further doubts. On 104 measured levels r²SCAN was 14% of the gap off on average, which passed our mark. It missed on 3d metals on a site and in Ge. On 105 measured levels HSE06 was 13% of the gap off on average, which passed our mark. It missed on 3d metals on a site, on interstitials and in Ge. On 98 measured levels DD-RSH-CAM was 16% of the gap off on average, which passed our mark. It missed on 3d metals on a site, on interstitials, in Ge, on single acceptors, on interstitial hydrogen and on 3d metals. The tests of the method as it's run here weren't blind: the calculation, and our rules for which values count, were refined after results on those cases had been seen, though nothing was fitted to them. In earlier blind tests against measurement, all three passed our mark on hydrogen and missed it on single donors, and r²SCAN passed it on 3d metals and missed it on single acceptors. A level in the gap is never negative, so the tally of signs says nothing here."], "members": [{"member": "Li", "note": "A spread carrier makes it less sure in HSE06. It isn't settled in r²SCAN. In HSE06 and DD-RSH-CAM a state came from a start with a further trapped hole, which r²SCAN wasn't given.", "HSE06": 0.42, "DD-RSH-CAM": 0.52}, {"member": "Be", "note": "A hydrogen-like model gives it in each method.", "r²SCAN": 0.1, "HSE06": 0.1, "DD-RSH-CAM": 0.1}, {"member": "B", "note": "None was found in each method."}, {"member": "C", "r²SCAN": 1.7, "HSE06": 1.77, "DD-RSH-CAM": 1.79}, {"member": "Na", "note": "It isn't settled in r²SCAN.", "HSE06": 0.65, "DD-RSH-CAM": 0.74}, {"member": "Mg", "note": "It rests on a trapped carrier's orbital in r²SCAN. It isn't settled in HSE06 and DD-RSH-CAM.", "r²SCAN": 0.3}, {"member": "Si", "note": "None is counted, though there may be one, in each method."}, {"member": "P", "r²SCAN": 1.96, "HSE06": 1.95, "DD-RSH-CAM": 2.06}, {"member": "K", "note": "It isn't settled in r²SCAN.", "HSE06": 0.86, "DD-RSH-CAM": 0.98}, {"member": "Ca", "note": "It rests on a trapped carrier's orbital in r²SCAN.", "r²SCAN": 0.63, "HSE06": 0.44, "DD-RSH-CAM": 0.57}, {"member": "Sc", "note": "None was found in each method."}, {"member": "Ti", "r²SCAN": 1.81, "HSE06": 1.72, "DD-RSH-CAM": 1.7}, {"member": "V", "r²SCAN": 1.84, "HSE06": 1.66, "DD-RSH-CAM": 1.55}, {"member": "Cr", "r²SCAN": 1.32, "HSE06": 1.06, "DD-RSH-CAM": 0.86}, {"member": "Mn", "note": "It isn't settled in DD-RSH-CAM.", "r²SCAN": 0.71, "HSE06": 0.48}, {"member": "Fe", "r²SCAN": 1.24, "HSE06": 0.84, "DD-RSH-CAM": 0.88}, {"member": "Co", "note": "A spread carrier makes it less sure in HSE06. It isn't settled in DD-RSH-CAM.", "r²SCAN": 0.63, "HSE06": 0.37}, {"member": "Ni", "note": "It isn't settled in DD-RSH-CAM.", "r²SCAN": 0.87, "HSE06": 0.53}, {"member": "Zn", "note": "It rests on a trapped carrier's orbital in r²SCAN. A spread carrier makes it less sure in HSE06. It isn't settled in DD-RSH-CAM.", "r²SCAN": 0.36, "HSE06": 0.32}, {"member": "Ga", "note": "None was found in each method."}, {"member": "Ge", "note": "None is counted, though there may be one, in r²SCAN and HSE06.", "DD-RSH-CAM": 2.21}, {"member": "Sr", "note": "It rests on a trapped carrier's orbital in r²SCAN.", "r²SCAN": 0.89, "HSE06": 0.8, "DD-RSH-CAM": 0.94}, {"member": "Zr", "note": "None is counted, though there may be one, in each method."}, {"member": "Nb", "note": "None was found in each method."}, {"member": "Mo", "r²SCAN": 1.91, "HSE06": 1.79, "DD-RSH-CAM": 1.83}, {"member": "Ru", "r²SCAN": 1.63, "HSE06": 1.5, "DD-RSH-CAM": 1.48}, {"member": "Rh", "note": "It has no larger supercell."}, {"member": "Pd", "r²SCAN": 0.94, "HSE06": 0.81, "DD-RSH-CAM": 0.83}, {"member": "Ag", "note": "It isn't settled in r²SCAN and DD-RSH-CAM. In HSE06 a state came from a start with a further trapped hole, which r²SCAN wasn't given.", "HSE06": 0.76}, {"member": "Cd", "note": "It rests on a trapped carrier's orbital in r²SCAN. A spread carrier makes it less sure in HSE06. It isn't settled in DD-RSH-CAM.", "r²SCAN": 0.52, "HSE06": 0.46}, {"member": "In", "note": "None was found in each method."}, {"member": "Sn", "note": "None is counted, though there may be one, in r²SCAN and HSE06.", "DD-RSH-CAM": 2.22}, {"member": "Sb", "note": "None was found in each method."}, {"member": "Ba", "r²SCAN": 1.24, "HSE06": 1.16}, {"member": "La", "note": "None was found in each method."}, {"member": "Gd", "note": "None was found in DD-RSH-CAM. It isn't settled in r²SCAN and HSE06. Its 4f electrons are held in the core."}, {"member": "Er", "note": "None was found in HSE06. None is counted, though there may be one, in r²SCAN. It isn't settled in DD-RSH-CAM. Its 4f electrons are held in the core. It has no larger supercell."}, {"member": "Hf", "note": "None is counted, though there may be one, in each method."}, {"member": "Ta", "note": "None was found in each method."}, {"member": "W", "r²SCAN": 2.04, "HSE06": 1.95, "DD-RSH-CAM": 2.01}, {"member": "Re", "r²SCAN": 2.04, "HSE06": 1.98, "DD-RSH-CAM": 2.05}, {"member": "Ir", "r²SCAN": 1.37, "HSE06": 1.3, "DD-RSH-CAM": 1.31}, {"member": "Au", "r²SCAN": 0.91, "HSE06": 0.81, "DD-RSH-CAM": 0.89}, {"member": "Pb", "note": "None is counted, though there may be one, in r²SCAN.", "HSE06": 1.95, "DD-RSH-CAM": 2.03}, {"member": "Bi", "note": "None was found in each method."}]}, {"quantity": "formation energy from the elements at 0 K, with the Fermi level in mid-gap, in eV", "methods_and_checks": ["The guest comes from its element at 0 K, and any atom that it replaces returns to its own, so no compound limits their chemical potentials. The Fermi level is in the middle of HSE06's gap, and each method has its own lowest charge there. The elements have r²SCAN's structures and magnetic orders in each method, but for weak moments and moves worth under 0.05 eV, and any change that r²SCAN found in a larger supercell is added in each. Unless it's noted otherwise, the r²SCAN and rev-vdW-DF2 values are VASP's, shifted by our DFT code's difference from it on single points in r²SCAN. The HSE06 value comes from the same code and supercells as its levels, with no dispersion forces. The rev-vdW-DF2 value comes from single points in VASP on r²SCAN's structures and spins, at each charge within 0.5 eV of the lowest in r²SCAN. HSE06's and rev-vdW-DF2's formation energies haven't been checked against measurements."], "members": [{"member": "Li", "note": "In HSE06 and DD-RSH-CAM a state came from a start with a further trapped hole, which r²SCAN wasn't given.", "r²SCAN": 1.54, "HSE06": 1.61, "rev-vdW-DF2": 1.37}, {"member": "Be", "r²SCAN": 0.96, "HSE06": 0.94, "rev-vdW-DF2": 0.74}, {"member": "B", "r²SCAN": 2.28, "HSE06": 2.25, "rev-vdW-DF2": 1.93}, {"member": "C", "r²SCAN": 5.5, "HSE06": 5.51, "rev-vdW-DF2": 4.84}, {"member": "Na", "note": "The charge in mid-gap is −1 in r²SCAN, −2 in HSE06.", "r²SCAN": 2.48, "HSE06": 2.87}, {"member": "Mg", "r²SCAN": 0.39, "rev-vdW-DF2": 0.45}, {"member": "Si", "r²SCAN": 1.32, "HSE06": 1.3, "rev-vdW-DF2": 1.19}, {"member": "P", "r²SCAN": 2.97, "HSE06": 3.0, "rev-vdW-DF2": 2.64}, {"member": "K", "r²SCAN": 3.61, "HSE06": 3.81}, {"member": "Ca", "r²SCAN": 0.56, "HSE06": 0.76, "rev-vdW-DF2": 0.69}, {"member": "Sc", "note": "HSE06's value rests on elemental Sc, and a hybrid is poorly suited to a metal with partly filled d bands.", "r²SCAN": -0.47, "HSE06": -0.43, "rev-vdW-DF2": -0.2}, {"member": "Ti", "note": "The charge in mid-gap is 0 in r²SCAN, 0 in HSE06, +1 in rev-vdW-DF2. HSE06's value rests on elemental Ti, and a hybrid is poorly suited to a metal with partly filled d bands.", "r²SCAN": 0.81, "HSE06": 0.62, "rev-vdW-DF2": 1.0}, {"member": "V", "note": "HSE06's value rests on elemental V, and a hybrid is poorly suited to a metal with partly filled d bands.", "r²SCAN": 1.16, "HSE06": 0.64, "rev-vdW-DF2": 1.74}, {"member": "Cr", "note": "HSE06's value rests on elemental Cr, and a hybrid is poorly suited to a magnetic metal.", "r²SCAN": 1.9, "HSE06": 1.84, "rev-vdW-DF2": 2.23}, {"member": "Mn", "note": "HSE06's value rests on elemental Mn, and a hybrid is poorly suited to a magnetic metal.", "r²SCAN": 0.97, "HSE06": 0.41, "rev-vdW-DF2": 1.68}, {"member": "Fe", "note": "The charge in mid-gap is 0 in r²SCAN, −1 in HSE06, 0 in rev-vdW-DF2. HSE06's value rests on elemental Fe, and a hybrid is poorly suited to a magnetic metal.", "r²SCAN": 2.02, "HSE06": 1.47, "rev-vdW-DF2": 2.3}, {"member": "Co", "note": "HSE06's value rests on elemental Co, and a hybrid is poorly suited to a magnetic metal.", "r²SCAN": 1.97, "HSE06": 1.14, "rev-vdW-DF2": 2.33}, {"member": "Ni", "note": "HSE06's value rests on elemental Ni, and a hybrid is poorly suited to a magnetic metal.", "r²SCAN": 2.17, "HSE06": 1.62, "rev-vdW-DF2": 2.25}, {"member": "Cu", "r²SCAN": 2.31}, {"member": "Zn", "r²SCAN": 0.89, "HSE06": 0.87, "rev-vdW-DF2": 0.86}, {"member": "Ga", "r²SCAN": 0.37, "HSE06": 0.34, "rev-vdW-DF2": 0.39}, {"member": "Ge", "r²SCAN": 1.46, "HSE06": 1.42, "rev-vdW-DF2": 1.29}, {"member": "Sr", "note": "The charge in mid-gap is −1 in r²SCAN, −1 in HSE06, 0 in rev-vdW-DF2.", "r²SCAN": 1.31, "HSE06": 1.47}, {"member": "Zr", "note": "HSE06's value rests on elemental Zr, and a hybrid is poorly suited to a metal with partly filled d bands.", "r²SCAN": 0.64, "HSE06": 0.8, "rev-vdW-DF2": 0.94}, {"member": "Nb", "note": "HSE06's value rests on elemental Nb, and a hybrid is poorly suited to a metal with partly filled d bands.", "r²SCAN": 2.12, "HSE06": 2.12, "rev-vdW-DF2": 2.61}, {"member": "Mo", "note": "HSE06's value rests on elemental Mo, and a hybrid is poorly suited to a metal with partly filled d bands.", "r²SCAN": 3.01, "HSE06": 3.14, "rev-vdW-DF2": 3.37}, {"member": "Ru", "note": "The charge in mid-gap is 0 in r²SCAN, 0 in HSE06, +1 in rev-vdW-DF2. HSE06's value rests on elemental Ru, and a hybrid is poorly suited to a metal with partly filled d bands.", "r²SCAN": 2.96, "HSE06": 2.68, "rev-vdW-DF2": 3.0}, {"member": "Rh", "note": "HSE06's value rests on elemental Rh, and a hybrid is poorly suited to a metal with partly filled d bands. It has no larger supercell.", "r²SCAN": 2.42, "HSE06": 2.08, "rev-vdW-DF2": 2.28}, {"member": "Pd", "note": "The charge in mid-gap is −1 in r²SCAN, −1 in HSE06, 0 in rev-vdW-DF2. HSE06's value rests on elemental Pd, and a hybrid is poorly suited to a metal with partly filled d bands.", "r²SCAN": 2.69, "HSE06": 2.42, "rev-vdW-DF2": 2.54}, {"member": "Ag", "note": "In HSE06 a state came from a start with a further trapped hole, which r²SCAN wasn't given.", "r²SCAN": 2.88, "HSE06": 3.0}, {"member": "Cd", "r²SCAN": 1.33, "HSE06": 1.36, "rev-vdW-DF2": 1.41}, {"member": "In", "r²SCAN": 0.59, "HSE06": 0.66, "rev-vdW-DF2": 0.81}, {"member": "Sn", "r²SCAN": 1.26, "HSE06": 1.25, "rev-vdW-DF2": 1.23}, {"member": "Sb", "r²SCAN": 2.71, "HSE06": 2.73, "rev-vdW-DF2": 2.58}, {"member": "Ba", "r²SCAN": 1.85, "HSE06": 2.02, "rev-vdW-DF2": 1.71}, {"member": "La", "note": "HSE06's value rests on elemental La, and a hybrid is poorly suited to a metal with partly filled d bands.", "r²SCAN": 0.27, "HSE06": 0.32, "rev-vdW-DF2": 0.5}, {"member": "Gd", "note": "The 4f electrons of Gd are held in the core, in the metal too, which may move all these values alike by some tenths of an eV. Its 4f electrons are held in the core.", "r²SCAN": -0.16, "rev-vdW-DF2": 0.22}, {"member": "Er", "note": "The 4f electrons of Er are held in the core, in the metal too, which may move all these values alike by some tenths of an eV. Its 4f electrons are held in the core. It has no larger supercell.", "r²SCAN": -0.22, "HSE06": -0.11, "rev-vdW-DF2": 0.17}, {"member": "Hf", "note": "HSE06's value rests on elemental Hf, and a hybrid is poorly suited to a metal with partly filled d bands.", "r²SCAN": 0.75, "HSE06": 0.89, "rev-vdW-DF2": 1.03}, {"member": "Ta", "note": "The charge in mid-gap is +1 in r²SCAN, 0 in HSE06, +1 in rev-vdW-DF2. HSE06's value rests on elemental Ta, and a hybrid is poorly suited to a metal with partly filled d bands.", "r²SCAN": 2.75, "HSE06": 2.81, "rev-vdW-DF2": 3.02}, {"member": "W", "note": "HSE06's value rests on elemental W, and a hybrid is poorly suited to a metal with partly filled d bands.", "r²SCAN": 3.82, "HSE06": 4.01, "rev-vdW-DF2": 4.05}, {"member": "Re", "note": "HSE06's value rests on elemental Re, and a hybrid is poorly suited to a metal with partly filled d bands.", "r²SCAN": 3.98, "HSE06": 3.93, "rev-vdW-DF2": 4.05}, {"member": "Ir", "note": "HSE06's value rests on elemental Ir, and a hybrid is poorly suited to a metal with partly filled d bands.", "r²SCAN": 3.11, "HSE06": 2.92, "rev-vdW-DF2": 3.0}, {"member": "Au", "r²SCAN": 2.8, "HSE06": 2.78, "rev-vdW-DF2": 2.65}, {"member": "Pb", "r²SCAN": 1.91, "HSE06": 1.97, "rev-vdW-DF2": 2.01}, {"member": "Bi", "note": "The charge in mid-gap is +1 in r²SCAN, +1 in HSE06, 0 in rev-vdW-DF2.", "r²SCAN": 2.73, "HSE06": 2.79, "rev-vdW-DF2": 2.59}]}, {"quantity": "its charge with the Fermi level in mid-gap", "methods_and_checks": ["Each member is one guest atom in a supercell at one k-point, corrected for the cell's size, and usually by a larger cell in r²SCAN, which in narrow gaps has four. With VASP its structures were searched for in PBEsol and relaxed in r²SCAN, with rVV10 where that is named. The hybrids HSE06 and DD-RSH-CAM, in our DFT code, start mainly from those and from each other's, and r²SCAN's levels are set against HSE06's band edges, so the three aren't independent. Spin–orbit coupling is left out. Where an element has several sites, members may be on different ones. A value that isn't settled is left out, and the members' own records have further doubts. On 104 measured levels r²SCAN was 14% of the gap off on average, which passed our mark. It missed on 3d metals on a site and in Ge. On 105 measured levels HSE06 was 13% of the gap off on average, which passed our mark. It missed on 3d metals on a site, on interstitials and in Ge. On 98 measured levels DD-RSH-CAM was 16% of the gap off on average, which passed our mark. It missed on 3d metals on a site, on interstitials, in Ge, on single acceptors, on interstitial hydrogen and on 3d metals. The tests of the method as it's run here weren't blind: the calculation, and our rules for which values count, were refined after results on those cases had been seen, though nothing was fitted to them. In earlier blind tests against measurement, all three passed our mark on hydrogen and missed it on single donors, and r²SCAN passed it on 3d metals and missed it on single acceptors. In the tallies, a charge of 0 or two equal charges count as too close to tell."], "members": [{"member": "Li", "note": "In HSE06 and DD-RSH-CAM a state came from a start with a further trapped hole, which r²SCAN wasn't given.", "r²SCAN": -2.0, "HSE06": -2.0, "DD-RSH-CAM": -2.0}, {"member": "Be", "r²SCAN": -1.0, "HSE06": -1.0, "DD-RSH-CAM": -1.0}, {"member": "B", "r²SCAN": 0.0, "HSE06": 0.0, "DD-RSH-CAM": 0.0}, {"member": "C", "r²SCAN": 1.0, "HSE06": 1.0, "DD-RSH-CAM": 1.0}, {"member": "Na", "r²SCAN": -1.0, "HSE06": -2.0, "DD-RSH-CAM": -2.0}, {"member": "Mg", "r²SCAN": -1.0}, {"member": "Si", "r²SCAN": 1.0, "HSE06": 1.0, "DD-RSH-CAM": 1.0}, {"member": "P", "r²SCAN": 1.0, "HSE06": 1.0, "DD-RSH-CAM": 1.0}, {"member": "K", "r²SCAN": -1.0, "HSE06": -1.0, "DD-RSH-CAM": -1.0}, {"member": "Ca", "r²SCAN": -1.0, "HSE06": -1.0, "DD-RSH-CAM": -1.0}, {"member": "Sc", "r²SCAN": 0.0, "HSE06": 0.0, "DD-RSH-CAM": 0.0}, {"member": "Ti", "r²SCAN": 0.0, "HSE06": 0.0, "DD-RSH-CAM": 0.0}, {"member": "V", "r²SCAN": 0.0, "HSE06": 0.0, "DD-RSH-CAM": 0.0}, {"member": "Cr", "r²SCAN": 0.0, "HSE06": 0.0, "DD-RSH-CAM": -1.0}, {"member": "Mn", "r²SCAN": -1.0, "HSE06": -1.0}, {"member": "Fe", "r²SCAN": 0.0, "HSE06": -1.0, "DD-RSH-CAM": -1.0}, {"member": "Co", "r²SCAN": -1.0, "HSE06": -1.0}, {"member": "Ni", "r²SCAN": -1.0, "HSE06": -1.0}, {"member": "Cu", "r²SCAN": -1.0}, {"member": "Zn", "r²SCAN": -1.0, "HSE06": -1.0}, {"member": "Ga", "r²SCAN": 0.0, "HSE06": 0.0, "DD-RSH-CAM": 0.0}, {"member": "Ge", "r²SCAN": 1.0, "HSE06": 1.0, "DD-RSH-CAM": 1.0}, {"member": "Sr", "r²SCAN": -1.0, "HSE06": -1.0, "DD-RSH-CAM": -1.0}, {"member": "Zr", "r²SCAN": 1.0, "HSE06": 1.0, "DD-RSH-CAM": 1.0}, {"member": "Nb", "r²SCAN": 0.0, "HSE06": 0.0, "DD-RSH-CAM": 0.0}, {"member": "Mo", "r²SCAN": 1.0, "HSE06": 1.0, "DD-RSH-CAM": 1.0}, {"member": "Ru", "r²SCAN": 0.0, "HSE06": 0.0, "DD-RSH-CAM": 0.0}, {"member": "Rh", "note": "It has no larger supercell.", "r²SCAN": 0.0, "HSE06": 0.0, "DD-RSH-CAM": 0.0}, {"member": "Pd", "r²SCAN": -1.0, "HSE06": -1.0, "DD-RSH-CAM": -1.0}, {"member": "Ag", "note": "In HSE06 a state came from a start with a further trapped hole, which r²SCAN wasn't given.", "r²SCAN": -1.0, "HSE06": -1.0}, {"member": "Cd", "r²SCAN": -1.0, "HSE06": -1.0}, {"member": "In", "r²SCAN": 0.0, "HSE06": 0.0, "DD-RSH-CAM": 0.0}, {"member": "Sn", "r²SCAN": 1.0, "HSE06": 1.0, "DD-RSH-CAM": 1.0}, {"member": "Sb", "r²SCAN": 1.0, "HSE06": 1.0, "DD-RSH-CAM": 1.0}, {"member": "Ba", "r²SCAN": 0.0, "HSE06": 0.0, "DD-RSH-CAM": 0.0}, {"member": "La", "r²SCAN": 0.0, "HSE06": 0.0, "DD-RSH-CAM": 0.0}, {"member": "Gd", "note": "Its 4f electrons are held in the core.", "r²SCAN": 0.0, "DD-RSH-CAM": 0.0}, {"member": "Er", "note": "Its 4f electrons are held in the core. It has no larger supercell.", "r²SCAN": 0.0, "HSE06": 0.0}, {"member": "Hf", "r²SCAN": 1.0, "HSE06": 1.0, "DD-RSH-CAM": 1.0}, {"member": "Ta", "r²SCAN": 1.0, "HSE06": 0.0, "DD-RSH-CAM": 0.0}, {"member": "W", "r²SCAN": 1.0, "HSE06": 1.0, "DD-RSH-CAM": 1.0}, {"member": "Re", "r²SCAN": 0.0, "HSE06": 0.0, "DD-RSH-CAM": 0.0}, {"member": "Ir", "r²SCAN": 0.0, "HSE06": 0.0, "DD-RSH-CAM": 0.0}, {"member": "Au", "r²SCAN": -1.0, "HSE06": -1.0, "DD-RSH-CAM": -1.0}, {"member": "Pb", "r²SCAN": 1.0, "HSE06": 1.0, "DD-RSH-CAM": 1.0}, {"member": "Bi", "r²SCAN": 1.0, "HSE06": 1.0, "DD-RSH-CAM": 1.0}], "agreement": {"all methods": {"on_each_member's_sign": {"agree": 26, "disagree": 0, "too_close_to_tell": 18}, "on_each_pair's_order": {"agree": 613, "disagree": 0, "too_close_to_tell": 326}}, "HSE06 against r²SCAN": {"on_each_member's_sign": {"agree": 26, "disagree": 0, "too_close_to_tell": 17}, "on_each_pair's_order": {"agree": 599, "disagree": 0, "too_close_to_tell": 304}, "mean_difference": -0.0698, "mean_absolute_difference_as_percent_of_the_mean_size": 10.7, "mean_absolute_difference_in_changes_between_members_as_percent_of_their_mean_size": 14.3}, "DD-RSH-CAM against r²SCAN": {"on_each_member's_sign": {"agree": 20, "disagree": 0, "too_close_to_tell": 17}, "on_each_pair's_order": {"agree": 420, "disagree": 0, "too_close_to_tell": 246}, "mean_difference": -0.108, "mean_absolute_difference_as_percent_of_the_mean_size": 18.2, "mean_absolute_difference_in_changes_between_members_as_percent_of_their_mean_size": 22.8}}}, {"quantity": "the distance from the guest to its nearest atom at that charge, in Å", "methods_and_checks": ["It is VASP's, in the first supercell, after a search in PBEsol, and wasn't checked against measurement. Each functional relaxes from the last one's structure, and stops once it's predicted to gain under 8 meV more (16 in r²SCAN, after its first step), so distances may be a few hundredths of an Å off its own minimum, or still the last one's."], "members": [{"member": "Li", "note": "In HSE06 and DD-RSH-CAM a state came from a start with a further trapped hole, which r²SCAN wasn't given.", "r²SCAN": 2.42}, {"member": "Be", "r²SCAN": 2.31}, {"member": "B", "r²SCAN": 2.19}, {"member": "C", "r²SCAN": 2.13}, {"member": "Na", "r²SCAN": 2.64}, {"member": "Mg", "r²SCAN": 2.53}, {"member": "Si", "r²SCAN": 2.4}, {"member": "P", "r²SCAN": 2.42}, {"member": "K", "r²SCAN": 2.79}, {"member": "Ca", "r²SCAN": 2.7}, {"member": "Sc", "r²SCAN": 2.58}, {"member": "Ti", "r²SCAN": 2.51}, {"member": "V", "r²SCAN": 2.47}, {"member": "Cr", "r²SCAN": 2.46}, {"member": "Mn", "r²SCAN": 2.5}, {"member": "Fe", "r²SCAN": 2.44}, {"member": "Co", "r²SCAN": 2.4}, {"member": "Ni", "r²SCAN": 2.36}, {"member": "Cu", "r²SCAN": 2.39}, {"member": "Zn", "r²SCAN": 2.43}, {"member": "Ga", "r²SCAN": 2.46}, {"member": "Ge", "r²SCAN": 2.47}, {"member": "Sr", "r²SCAN": 2.79}, {"member": "Zr", "r²SCAN": 2.59}, {"member": "Nb", "r²SCAN": 2.55}, {"member": "Mo", "r²SCAN": 2.49}, {"member": "Ru", "r²SCAN": 2.41}, {"member": "Rh", "note": "It has no larger supercell.", "r²SCAN": 2.4}, {"member": "Pd", "r²SCAN": 2.45}, {"member": "Ag", "note": "In HSE06 a state came from a start with a further trapped hole, which r²SCAN wasn't given.", "r²SCAN": 2.52}, {"member": "Cd", "r²SCAN": 2.58}, {"member": "In", "r²SCAN": 2.6}, {"member": "Sn", "r²SCAN": 2.6}, {"member": "Sb", "r²SCAN": 2.67}, {"member": "Ba", "r²SCAN": 2.9}, {"member": "La", "r²SCAN": 2.77}, {"member": "Gd", "note": "Its 4f electrons are held in the core.", "r²SCAN": 2.69}, {"member": "Er", "note": "Its 4f electrons are held in the core. It has no larger supercell.", "r²SCAN": 2.66}, {"member": "Hf", "r²SCAN": 2.55}, {"member": "Ta", "r²SCAN": 2.52}, {"member": "W", "r²SCAN": 2.48}, {"member": "Re", "r²SCAN": 2.42}, {"member": "Ir", "r²SCAN": 2.4}, {"member": "Au", "r²SCAN": 2.51}, {"member": "Pb", "r²SCAN": 2.67}, {"member": "Bi", "r²SCAN": 2.74}]}]}